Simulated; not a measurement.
{"formula": "PdHCl5", "space_group": "Cm", "property": "band gap", "method": {"name": "HSE06, without phonons or spin–orbit coupling, but for the values that name the coupling", "program": "dft", "known_error": "We have no test on such crystals, and in our tests on nine compounds of Pd, Pt or Ir without moments, none an oxide, fluoride or chloride, HSE06 missed the measured gap by 0.3 eV on average, either way."}, "notes": ["HSE06's band edges were sought on its k-mesh, at points where the ground state's bands lie at or near their edges, and where its own levels pointed to a narrower gap. So a place that symmetry doesn't fix is usually taken from those bands, and is only rough.", "The change that spin–orbit coupling makes to the gap is from HSE06 made self-consistent with it.", "Coordinates of k are in the reciprocal axes of the conventional cell."], "caution": "The crystal's structure or ground state is in some doubt; see the notes after the results.", "values": {"band_gap_eV": 0.71, "gap_type": "indirect", "valence_top_at": "zone-boundary point k = (1, 0, −0.5)", "conduction_bottom_at": "near k = (0, 0.24, 0.5)", "least_direct_gap_eV": 1.15, "least_direct_gap_at": "near k = (0, 0.14, 0.5)", "band_gap_with_spin_orbit_eV": 0.71, "least_direct_gap_with_spin_orbit_eV": 1.15}, "structure": {"cell": {"a": 11.133, "b": 3.53, "c": 8.229, "beta": 116.09}, "sites": [["Pd", "2a", 0, 0, 0], ["H", "2a", 0.0952, 0, 0.4512], ["Cl", "2a", 0.1954, 0, 0.2696], ["Cl", "2a", 0.4145, 0, 0.1097], ["Cl", "2a", 0.5859, 0, 0.8907], ["Cl", "2a", 0.8049, 0, 0.7327], ["Cl", "2a", 0.9986, 0, 0.5002]], "relaxed_in": "r²SCAN+rVV10", "starting_structure": "a calculated one from the Alexandria database"}, "ground_state": {"method": "r²SCAN+rVV10", "program": "dft", "energy_above_hull_meV_per_atom": 60, "band_gap_eV": 0.0, "magnetic_order": "none"}, "notes_on_the_results": {"notes": ["The structure was relaxed as a metal's, since r²SCAN+rVV10 leaves it no gap.", "The remaining notes are on the crystal's structure and ground state.", "The crystal's relaxation began in space group Cc with 14 atoms in the primitive cell, and ended within 0.03 Å of the higher symmetry of space group Cm.", "In our runs, under 1% of the halogen-rich crystals that began from a measured structure were metals without moments. So the real crystal may distort, split its valences or take moments, and have a gap, though HSE06 seldom opened one in such a metal's own structure."]}, "run_times": {"this_property": ["HSE06 single point with band energies (7 atoms, 108 k-points, bands at 8 k-points): 26 s on 16 vCPUs (Intel Xeon).", "HSE06 single point (7 atoms, 108 k-points): 7 s on 16 vCPUs (AMD EPYC).", "r²SCAN+SOC single point with band energies (7 atoms, 200 k-points, with a search for the band edges over many further k-points): 9 s on 16 vCPUs (AMD EPYC).", "HSE06+SOC single point with band energies (7 atoms, 108 k-points, bands at 4 k-points): 86 s on 16 vCPUs (AMD EPYC).", "r²SCAN single point (7 atoms, 81 k-points): 3 s on 4 vCPUs (AMD EPYC).", "r²SCAN single point (7 atoms, 735 k-points): 6 s on 16 vCPUs (AMD EPYC).", "r²SCAN single point with band energies (7 atoms, 300 k-points, bands at 426 k-points): 9 s on 16 vCPUs (AMD EPYC).", "Together these used 38 vCPU-minutes."]}}